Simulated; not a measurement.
{"formula": "Ta5Ir4Au", "space_group": "P4/mmm", "property": "electric field gradients and quadrupole couplings", "method": {"name": "r²SCAN", "program": "dft", "known_error": "These runs use's own PAW data, which differ from the ground state's."}, "notes": ["The gradients are for atoms at rest. Vzz is the tensor's principal value of largest size. A coupling is the size of eQVzz/h, for the isotope's tabulated quadrupole moment Q (Stone, IAEA, INDC(NDS)-0833, 2021). A site's number counts its element's sites in the structure's order.", "Spin–orbit coupling is left out, which can move the gradients at and beside Ta, Ir and Au. In our tests it moved some heavy elements' by next to nothing, and Bi's in Bi₂Se₃ by over half."], "values": {"sites": {"Ta1": {"Vzz_1e21_V_per_m2": 1.51, "asymmetry": 0.0, "isotope": "181Ta", "quadrupole_coupling_size_MHz": 116, "highest_NQR_line_MHz": 24.8}, "Ta2": {"Vzz_1e21_V_per_m2": 0.97, "asymmetry": 0.0, "isotope": "181Ta", "quadrupole_coupling_size_MHz": 74.2, "highest_NQR_line_MHz": 15.9}, "Ta3": {"Vzz_1e21_V_per_m2": 7.8, "asymmetry": 0.0, "isotope": "181Ta", "quadrupole_coupling_size_MHz": 598, "highest_NQR_line_MHz": 128}, "Ir1": {"Vzz_1e21_V_per_m2": 2.59, "asymmetry": 0.0, "isotope": "191Ir", "quadrupole_coupling_size_MHz": 51.1, "highest_NQR_line_MHz": 25.5}, "Ir2": {"Vzz_1e21_V_per_m2": -4.06, "asymmetry": 0.0, "isotope": "191Ir", "quadrupole_coupling_size_MHz": 80.1, "highest_NQR_line_MHz": 40.0}, "Au": {"Vzz_1e21_V_per_m2": -22.8, "asymmetry": 0.0, "Vzz_axis": "along c", "isotope": "197Au", "quadrupole_coupling_size_MHz": 301, "highest_NQR_line_MHz": 151}}}, "structure": {"cell": {"a": 2.863, "c": 19.676}, "sites": [["Ta", "1a", 0, 0, 0], ["Ta", "2g", 0, 0, 0.196], ["Ta", "2g", 0, 0, 0.391], ["Ir", "2h", 0.5, 0.5, 0.0974], ["Ir", "2h", 0.5, 0.5, 0.2945], ["Au", "1d", 0.5, 0.5, 0.5]], "relaxed_in": "r²SCAN", "starting_structure": "a calculated one from the Alexandria database"}, "ground_state": {"method": "r²SCAN", "program": "dft", "energy_above_hull_meV_per_atom": 34, "magnetic_order": "none"}, "notes_on_the_results": {"notes": ["By Löwdin's projections in the DFT code, Au's d orbitals hold 9.52 electrons, and dxy + dx²−y² − (dxz + dyz)/2 − dz² is +0.06, with z along the axis of Vzz. These counts move charge from anions to cations, so they compare only between sites with like neighbours, and to about 0.03 electron. A positive imbalance makes Vzz more positive, but uneven p orbitals, which aren't counted, often outweigh it.", "The gradient at Au is less sure than the known error says. Those of linear gold(I) were 11 to 38% too small, and those of square-planar gold(III) up to 1.9 mm/s off, most of all where the measured one is near zero.", "The gradient at Ir1 and Ir2 is less sure than the known error says.", "At Ta1, Ta2, Ta3, Ir1 and Ir2, a coarser mesh of k-points may change the gradient by up to a quarter, or by 0.04 × 10²¹ V/m² where it is small."]}, "run_times": {"this_property": ["r²SCAN single point with electric field gradients (10 atoms, 2,352 k-points): 3.5 min on 4 vCPUs (Intel Xeon).", "r²SCAN single point with electric field gradients on a coarser k-mesh as a check (10 atoms, 1,156 k-points): 39 s on 4 vCPUs (Intel Xeon).", "r²SCAN single point (10 atoms, 576 k-points): 30 s on 4 vCPUs (AMD EPYC).", "Together these used 19 vCPU-minutes."]}}